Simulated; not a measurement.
{"formula": "CeAuSn", "space_group": "P6_3/mmc", "property": "plasma frequency and Fermi velocity", "method": {"name": "r²SCAN", "program": "The DFT code and BoltzTraP2 26.3.1", "known_error": "In our tests on 28 metals, its plasma frequencies missed the measured ones by 13% in the median and were mostly too high, most of all in the magnets Fe and FeSn, at 1.7 and 2.6 times the measured."}, "notes": ["BoltzTraP2 interpolated the bands from 810 irreducible k-points. The sums over the Fermi surface are at 300 K, without spin–orbit coupling. The plasma frequency is Drude's, unscreened. All electrons are taken to have one mean free path λ, which isn't calculated. Correlations that make electrons heavier are left out.", "These are the figures of the magnetic order that is given, and can change much with that order.", "Where Ce's 4f states lie at the Fermi level, their correlation can make the real velocity and plasma frequency far lower.", "The remaining notes are on the crystal's structure and ground state.", "A real form can lie above another if it is made at high pressure or temperature. DFT can also misrank two forms, as r²SCAN puts rutile above anatase, and hcp Co above bcc.", "r²SCAN leaves the 4f electron of trivalent Ce at the Fermi level, which can make an insulator a metal. A partly filled 4f shell has several states in r²SCAN, and a calculation can end in one that is up to 0.1 eV per atom above the lowest.", "r²SCAN can give a metal moments that are too large, or that the real one lacks, and can choose the wrong order."], "caution": "Some of these results are doubtful; see the notes after them.", "values": {"plasma_frequency_eV": 1.19, "rms_fermi_velocity_1e5_m_per_s": 2.7, "resistivity_times_mean_free_path_1e-16_ohm_m2": 101, "lowest_plasma_frequency_eV": 1.05, "highest_plasma_frequency_eV": 1.25, "resistivity_times_mean_free_path_along_best_axis_1e-16_ohm_m2": 94.4, "resistivity_times_mean_free_path_along_worst_axis_1e-16_ohm_m2": 117}, "structure": {"cell": {"a": 4.71, "c": 8.118}, "sites": [["Ce", "2a", 0, 0, 0], ["Au", "2c", "1/3", "2/3", 0.25], ["Sn", "2d", "1/3", "2/3", 0.75]], "relaxed_in": "r²SCAN", "starting_structure": "a calculated one from the Materials Project"}, "ground_state": {"method": "r²SCAN", "program": "dft", "energy_above_hull_meV_per_atom": 35, "magnetic_order": "antiferromagnetic", "kind_of_order_is_decided_in_this_method": false}, "notes_on_the_results": {"notes": ["The plasma frequency is 1.25 eV in the ab plane and 1.05 along c, with a root mean square of 1.19. On their own k-mesh, these sums have 0.19 states per eV and atom at the Fermi level.", "The resistivity times λ is 94.4 × 10⁻¹⁶ Ω m² in the ab plane and 117 along c, with a harmonic mean of 101.", "In this method it has few carriers, whose number rests on a slight overlap of the bands, so these figures are only rough.", "The remaining notes are on the crystal's structure and ground state.", "The crystal lies 35 meV per atom above another structure of this formula, one built by analogy with a form of SmAuSn, in space group F-43m.", "The magnetic order is undecided, since the lowest states are too close to rank with confidence.", "Spin–orbit coupling takes the ground state's density of states at the Fermi level from 0.24 to 0.30 per eV per atom."]}, "run_times": {"this_property": ["r²SCAN single point with band energies, 8 runs (12 atoms, 324 k-points, spin-polarised): from 50 s (bands at 52 k-points) to 87 s (bands at 320 k-points) on 16 vCPUs (AMD EPYC), summing to 9.2 min.", "BoltzTraP2, band interpolation and Boltzmann transport, 4 runs (12 atoms, 28 bands): from 5 s (52 irreducible k-points) to 14 s (810 irreducible k-points) on 4 vCPUs, summing to 33 s.", "Together these used 2.5 vCPU-hours."]}}